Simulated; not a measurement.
{"formula": "Mn5Si3", "space_group": "P6_3/mcm", "property": "relaxed structure and ground state", "method": {"name": "LDA", "program": "dft", "in_general": "The crystal is relaxed with density functional theory in a plane-wave PAW code, using LDA, the local density approximation, with spin. DFT starts from a learned potential's guess (PET-MAD or PET-OMat) where that lies near the starting structure, and from the starting structure too where the guess goes far. A few collinear magnetic orders are tried wherever a moment survives, and the relaxation keeps the starting symmetry unless such an order lowers it. All this is at 0 K, for perfectly ordered crystals, without zero-point energy, spin–orbit coupling, a Hubbard U or long-range dispersion forces.", "caveats": ["Its PAW files were made for PBE, and in tests two programs' LDA formation energies typically differed by 0.01 eV per atom, and by 0.02 in oxides."]}, "values": {"volume_Å3_per_atom": 10.6, "density_g_per_cm3": 7.03, "formation_energy_eV_per_atom": -0.361, "band_gap_eV": 0.0, "magnetic_order": "none"}, "structure": {"cell": {"a": 6.605, "c": 4.49}, "sites": [["Mn", "4d", "1/3", "2/3", 0], ["Mn", "6g", 0.2361, 0, 0.25], ["Si", "6g", 0.6066, 0, 0.25]], "relaxed_in": "LDA", "starting_structure": "a measured one from the Crystallography Open Database", "before_relaxation": {"space_group": "P6_3/mcm", "cell": {"a": 6.91, "c": 4.814}, "sites": [["Mn", "4d", "1/3", "2/3", 0], ["Mn", "6g", 0.2358, 0, 0.25], ["Si", "6g", 0.5992, 0, 0.25]]}}, "measured": ["Measured at an unlisted temperature: a = 6.910 Å and c = 4.814 Å (Acta Chemica Scandinavica, 1960; COD 9016260). The relaxed volume is 14.8% smaller. In the measured cell, the relaxed fractional coordinates put every atom within 0.06 Å of its measured place."], "notes_on_the_results": {"notes": ["Relaxed Mn₅Si₃: space group P6_3/mcm, 16 atoms in the primitive cell, 10.60 Å³ per atom, 7.03 g/cm³", "Neighbours: Mn1 has 8 Mn (2 at 2.25 and 6 at 2.82 Å) and 6 Si at 2.32 Å. Mn2 has 5 Si (2 at 2.26, 1 at 2.45 and 2 at 2.47 Å) and 10 Mn (2 at 2.70, 4 at 2.73 and 4 at 2.82 Å). Si has 9 Mn at 2.26 to 2.47 Å and 2 Si at 2.65 Å.", "Formation energy: −0.361 eV per atom, from α-Mn (space group I-43m) and Si (space group Fd-3m).", "Magnetism: no moments. No lower state came from starting with parallel or opposed spins. The first, coarse run had moments, which died in the relaxation.", "Band gap (LDA): none, so it is a metal. The density of states at the Fermi level, averaged over about 0.1 eV, is 1.15 per eV per atom."]}, "run_times": {"this_calculation": ["LDA single point, 18 runs (16 atoms): from 6 s (216 k-points, light settings) to 51 s (200 k-points, spin-polarised, light settings) on 4 vCPUs, summing to 5.7 min.", "LDA single point, 3 runs (spin-polarised, light settings): from 11 s (16 atoms, 200 k-points) to 19 s (32 atoms, 144 k-points) on 16 vCPUs (AMD EPYC), summing to 44 s.", "LDA relaxation, 6 runs (16 atoms, 288 k-points, spin-polarised): from 8 s (6 steps) to 44 s (8 steps) on 16 vCPUs, summing to 2.0 min.", "LDA single point with band energies (16 atoms, 324 k-points, bands at 130 k-points): 6 s on 16 vCPUs (AMD EPYC).", "Together these used 68 vCPU-minutes."]}}